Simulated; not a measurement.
{"formula": "FePt2", "space_group": "Cmcm", "property": "electric field gradients and quadrupole couplings", "method": {"name": "r²SCAN", "program": "dft", "known_error": "These runs use the DFT code's usual PAW data, as the ground state did."}, "notes": ["The gradients are for atoms at rest. Vzz is the tensor's principal value of largest size. A site's number counts its element's sites in the structure's order.", "Spin–orbit coupling is left out, which can move the gradients at and beside Pt. In our tests it moved some heavy elements' by next to nothing, and Bi's in Bi₂Se₃ by over half.", "The gradients are those of the magnetic state, whose order, uneven filling of the orbitals or slight distortion can give a site a gradient or an asymmetry that the structure's symmetry forbids. Where it makes a site's atoms differ, the largest is given.", "The remaining notes are on the crystal's structure and ground state.", "r²SCAN puts the magnetic metals Cr, Fe and Co too low in energy beside many of their compounds, so one that has been made can seem unstable, most of all where that element is among its competing phases.", "r²SCAN can give a metal moments that are too large, or that the real one lacks, and can choose the wrong order."], "caution": "Some of these results are doubtful; see the notes after them.", "values": {"sites": {"Fe": {"Vzz_1e21_V_per_m2": -1.32, "asymmetry": 0.64}, "Pt1": {"Vzz_1e21_V_per_m2": 3.78, "asymmetry": 0.55, "Vzz_axis": "along b"}, "Pt2": {"Vzz_1e21_V_per_m2": -5.69, "asymmetry": 0.91, "Vzz_axis": "along c"}}}, "structure": {"cell": {"a": 2.773, "b": 13.908, "c": 4.516}, "sites": [["Fe", "4c", 0, 0.1047, 0.25], ["Pt", "4c", 0, 0.442, 0.25], ["Pt", "4c", 0, 0.7645, 0.25]], "relaxed_in": "r²SCAN", "starting_structure": "a calculated one from the Alexandria database"}, "ground_state": {"method": "r²SCAN", "program": "dft", "energy_above_hull_meV_per_atom": 36, "magnetic_order": "ferromagnetic"}, "notes_on_the_results": {"notes": ["At Pt1, a coarser mesh of k-points changes the gradient by 7%.", "At Pt2, a coarser mesh of k-points changes the gradient by 8%.", "By Löwdin's projections in the DFT code, Pt1's d orbitals hold 9.07 electrons, and dxy + dx²−y² − (dxz + dyz)/2 − dz² is −0.02, with z along the axis of Vzz; Pt2's d orbitals hold 9.01 electrons, and dxy + dx²−y² − (dxz + dyz)/2 − dz² is +0.03, with z along the axis of Vzz. These counts move charge from anions to cations, so they compare only between sites with like neighbours, and to about 0.03 electron. A positive imbalance makes Vzz more positive, but uneven p orbitals, which aren't counted, often outweigh it.", "The gradient at Pt1 and Pt2 is what is left of large parts that cancel.", "At Fe, a coarser mesh of k-points may change the gradient by up to a quarter, or by 0.04 × 10²¹ V/m² where it is small.", "We haven't compared a gradient at Pt1 and Pt2 with measurement, so the known error doesn't cover it.", "Where the asymmetry is near 1, Vzz's sign and axis say little.", "The remaining notes are on the crystal's structure and ground state.", "Another structure of this formula, one from Alexandria in space group I4/mmm, lies 32 meV per atom below the crystal."]}, "run_times": {"this_property": ["r²SCAN single point with electric field gradients (6 atoms, 4,320 k-points, spin-polarised): 1.8 min on 16 vCPUs (Intel Xeon).", "r²SCAN single point with electric field gradients on a coarser k-mesh as a check (6 atoms, 2,304 k-points, spin-polarised): 66 s on 16 vCPUs (Intel Xeon).", "r²SCAN single point (6 atoms, 1,080 k-points, spin-polarised): 87 s on 4 vCPUs (AMD EPYC).", "Together these used 52 vCPU-minutes."]}}